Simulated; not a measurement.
{"formula": "HfOSe", "space_group": "P2_13", "property": "Bader charges", "method": {"name": "r²SCAN, with Bader's analysis of the density", "program": "our DFT code", "known_error": "In our tests on over 100 crystals, our DFT code's and VASP's mean charges of an element differed by 0.01 e in the median, and by about 0.3 e at most, in perchlorates, where our DFT code's match a calculation with all the electrons."}, "notes": ["A Bader charge is not an oxidation state: in a salt it's usually smaller, and in an alloy it also counts how the atoms share the space.", "Our own script averages the atoms' charges, and gives any maximum of the density on a bond between two like atoms of a non-metal or metalloid to those atoms.", "The values leave out spin–orbit coupling.", "The remaining notes are on the crystal's structure and ground state.", "The gap in r²SCAN is typically 20 to 30% too narrow, by our tests.", "With spin–orbit coupling a gap in r²SCAN is usually too narrow, so it needn't be nearer the real one than the gap without."], "values": {"mean_charges_e": {"Hf": 2.45, "O": -1.34, "Se": -1.1}, "mean_basin_volumes_Å3": {"Hf": 11.5, "O": 12.1, "Se": 25.4}}, "structure": {"cell": {"a": 5.806}, "sites": [["Hf", "4a", 0.3269, 0.3269, 0.3269], ["O", "4a", 0.9002, 0.9002, 0.9002], ["Se", "4a", 0.5902, 0.5902, 0.5902]], "relaxed_in": "r²SCAN", "starting_structure": "a calculated one from the Alexandria database"}, "ground_state": {"method": "r²SCAN", "program": "our DFT code", "energy_above_hull_meV_per_atom": 65, "magnetic_order": "none"}, "run_times": {"this_property": ["Our DFT code, r²SCAN single point with Bader charges (12 atoms, 250 k-points): 30 s on 4 vCPUs (AMD EPYC)."]}}